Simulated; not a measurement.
{"formula": "Y4CPSe2", "space_group": "P2/m", "property": "optical response and colour of a metal", "method": {"name": "r²SCAN", "program": "dft", "known_error": "In our tests on 21 metals, its reflectance near 633 nm missed the measured one by 4 percentage points in the median, but by 19 to 28 in copper, TiN and AuAl₂, and in an earlier test by 38 in VN."}, "notes": ["The spectrum is that of independent particles, without local fields or spin–orbit coupling. The free electrons' damping isn't calculated, but taken as 0.1 eV. The transitions between bands are smeared by 0.1 eV, and their lifetimes, which would smooth peaks and dips, are left out.", "A reflectance is a flat surface's at normal incidence, and the colour is that of its mirror reflection in daylight. They and ε are means over polarisations. The film is free-standing and has that mean ε, and the sunlight is AM1.5G. The sphere is far smaller than the wavelength, and a value for a range is a mean over photon energy. The dip is the lowest clear local minimum from 390 to 750 nm, and its place is only rough.", "The lowest plasmon is taken as the first energy at which ε₁ rises through zero with an ε₂ under 2, or under 5 if that zero is sharp. The strongest peak of energy loss can lie far higher."], "values": {"unscreened_plasma_energy_of_free_electrons_eV": 3.58, "least_unscreened_plasma_energy_over_polarisations_eV": 3.21, "polarisation_of_plasmon_and_onset": "in the direction in which the crystal conducts best", "lowest_plasmon_eV": 1.23, "interband_onset_eV": null, "width_of_clear_window_above_plasmon_eV": 0.32, "reflectance_percent": {"450 nm": 27, "550 nm": 31, "633 nm": 29, "650 nm": 28}, "permittivity_at_633_nm": {"ε1": 9.2, "ε2": 4.7}, "dip_in_reflectance": {"wavelength_nm": 420, "reflectance_percent": 25}, "interband_ε2": {"0.5 eV": 1.9, "0.75 eV": 1.8, "1 eV": 1.1, "1.25 eV": 0.66, "1.5 eV": 0.61, "2 eV": 5.1, "3 eV": 5.0, "5 eV": 8.0}, "colour_CIELAB": {"L*": 62, "a*": -3, "b*": 4, "C*": 5}, "sunlight_absorbed_by_an_opaque_piece_percent": 66, "daylight_through_a_10_nm_film_percent": 51, "width_of_hyperbolic_range_eV": 0.01, "absorption_of_a_small_sphere_in_water_um2_per_um3": {"400 to 700 nm": 11, "700 to 1350 nm": 12}, "mean_interband_ε2_from_800_to_2500_nm": 1.1}, "structure": {"cell": {"a": 6.81, "b": 3.895, "c": 6.965, "beta": 108.73}, "sites": [["Y", "2m", 0.2397, 0, 0.7814], ["Y", "2n", 0.2205, 0.5, 0.2114], ["C", "1a", 0, 0, 0], ["P", "1e", 0.5, 0.5, 0], ["Se", "1f", 0, 0.5, 0.5], ["Se", "1g", 0.5, 0, 0.5]], "relaxed_in": "r²SCAN", "starting_structure": "a calculated one from the Alexandria database"}, "ground_state": {"method": "r²SCAN", "program": "dft", "energy_above_hull_meV_per_atom": 17, "magnetic_order": "none"}, "notes_on_the_results": {"notes": ["The free electrons' plasma energy is 3.58 eV (3.8 along b, 3.7 perpendicular to the bc plane and 3.2 along c). The plasmon is given for light polarised in the direction in which the crystal conducts best. With the transitions between bands, the lowest plasmon lies at 1.23 eV, where that polarisation's ε₁ rises through zero and ε₂, with the free electrons' part, is 1.4.", "Up to 8 eV, the mean ε₂ of the transitions between bands has local peaks of 6.8 at 2.4 eV and 9.5 at 5.7 eV. For light polarised in the direction in which the crystal conducts best, the ε₂ of the transitions between bands is already over 1 at 0.3 eV, the lowest energy that is looked at, so no onset is given. But it falls under 1 higher up. Counting only energies below 5 eV, it stays there longest from 0.65 eV, and that stretch ends at 1.55 eV. It stays under 1 from the plasmon up to 1.55 eV, which is a clear window of 0.32 eV.", "At 633 nm, depending on the polarisation, the reflectance runs from 28 to 30%, a contrast of 2 points.", "Between 0.5 and 5 eV, a small sphere of it in water absorbs with its most prominent peak at 1.08 eV, where its cross-section for each volume is 40 μm² per μm³ and ε is −3.3 + 1.8i for the polarisation that absorbs most. The sphere's plasmon needs ε₁ near −3.5 and a small ε₂.", "From 6.44 eV to 6.90 eV, ε₁ is negative for one polarisation and positive for another, and that is the widest of several such stretches. But to count as hyperbolic it has to be larger in size than ε₂ in both, and no such range is 0.05 eV wide. Within that stretch it comes nearest at 6.55 eV, where ε is −1.0 + 9.3i along a and 0.82 + 7.8i perpendicular to the ab plane."]}, "run_times": {"this_property": ["r²SCAN single point with independent-particle optics (8 atoms, 336 k-points, 168-point k-mesh for the optics, 114 bands, k·p interpolation between the k-points): 72 s on 4 vCPUs (AMD EPYC)."]}}